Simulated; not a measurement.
{"formula": "Au2RuF8", "space_group": "P-1", "property": "plasma frequency and Fermi velocity", "method": {"name": "r²SCAN+rVV10", "program": "The DFT code and BoltzTraP2 26.3.1", "known_error": "In our tests on 28 metals, its plasma frequencies missed the measured ones by 13% in the median and were mostly too high, most of all in the magnets Fe and FeSn, at 1.7 and 2.6 times the measured."}, "notes": ["BoltzTraP2 interpolated the bands from 8068 irreducible k-points. The sums over the Fermi surface are at 300 K, without spin–orbit coupling. The plasma frequency is Drude's, unscreened. All electrons are taken to have one mean free path λ, which isn't calculated. Correlations that make electrons heavier are left out.", "These are the figures of the magnetic order that is given, and can change much with that order.", "The remaining notes are on the crystal's structure and ground state.", "Without a U, r²SCAN+rVV10 can turn an insulating oxide or halide with moments into a metal.", "The magnetic orders were compared without spin–orbit coupling, which is strong on Ru, and can change which is lowest.", "r²SCAN+rVV10 can give a metal moments that are too large, or that the real one lacks, and can choose the wrong order."], "caution": "Some of these results are doubtful; see the notes after them.", "values": {"plasma_frequency_eV": 0.54, "rms_fermi_velocity_1e5_m_per_s": 1.35, "resistivity_times_mean_free_path_1e-16_ohm_m2": 245, "lowest_plasma_frequency_eV": 0.13, "highest_plasma_frequency_eV": 0.86, "resistivity_times_mean_free_path_along_best_axis_1e-16_ohm_m2": 101, "resistivity_times_mean_free_path_along_worst_axis_1e-16_ohm_m2": null}, "structure": {"cell": {"a": 5.43, "b": 6.144, "c": 5.459, "alpha": 98.36, "beta": 67.56, "gamma": 110.95}, "sites": [["Au", "2i", 0.2384, 0.5901, 0.5324], ["Ru", "1a", 0, 0, 0], ["F", "2i", 0.171, 0.9025, 0.6408], ["F", "2i", 0.2913, 0.2862, 0.941], ["F", "2i", 0.2026, 0.8658, 0.1029], ["F", "2i", 0.3446, 0.3051, 0.4172]], "relaxed_in": "r²SCAN+rVV10", "starting_structure": "a calculated one from the Alexandria database"}, "ground_state": {"method": "r²SCAN+rVV10", "program": "dft", "energy_above_hull_meV_per_atom": 47, "magnetic_order": "antiferromagnetic"}, "notes_on_the_results": {"notes": ["The plasma frequency is 0.86 eV at 6° from [011], 0.36 at 9° from a and 0.13 at 17° from [11−1], with a root mean square of 0.54. On their own k-mesh, these sums have 0.088 states per eV and atom at the Fermi level.", "The resistivity times λ is 101 × 10⁻¹⁶ Ω m² at 5° from [011], 489 at 10° from a and 3100 at 18° from [11−1], with a harmonic mean of 245. A product of over 999 isn't given as a value, since it is only rough, and the k-mesh's noise can make it far too low.", "A plasma frequency under 0.2 eV may be mostly the k-mesh's noise.", "In this method it has few carriers, whose number rests on a slight overlap of the bands, so these figures are only rough.", "The remaining notes are on the crystal's structure and ground state.", "The crystal's relaxation moved far from the starting structure.", "Spin–orbit coupling takes the ground state's density of states at the Fermi level from 0.12 to 0.16 per eV per atom."]}, "run_times": {"this_property": ["r²SCAN+rVV10 single point with band energies, 30 runs (22 atoms, 320 k-points, spin-polarised): from 67 s (bands at 127 k-points) to 2.4 min (bands at 505 k-points) on 16 vCPUs (AMD EPYC), summing to 53 min.", "BoltzTraP2, band interpolation and Boltzmann transport, 4 runs (22 atoms, 6 bands): from 3 s (127 irreducible k-points) to 51 s (2,862 irreducible k-points) on 4 vCPUs (AMD EPYC), summing to 64 s.", "BoltzTraP2, band interpolation and Boltzmann transport (22 atoms, 6 bands, 8,068 irreducible k-points): 2.2 min on 32 vCPUs (Intel Xeon).", "Together these used 15 vCPU-hours."]}}